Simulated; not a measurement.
{"formula": "AsS", "space_group": "P2_12_12_1", "property": "orbital make-up of the electronic states", "method": {"name": "r²SCAN+rVV10, with Löwdin's projections of the states", "program": "our DFT code", "known_error": "In our tests on 61 crystals, our DFT code and VASP agreed within 0.05 eV on a centre and 1 point on a share nine times in ten, but another choice of orbitals often changes a share by 10 to 60% of itself, and typically moves a centre by 0.1 eV, or by 0.3 for an early metal's d and 0.7 for a metal's p."}, "notes": ["Our DFT code projects the states on free atoms' orbitals, made orthogonal by Löwdin's method, and our own script averages over energy, so counts and shares are approximate.", "A shell's centre is the mean energy of the middle 80% of its filled states, over all its element's atoms, and its marks are the means around their 10% and 90% points. Its count includes its share of the bonds, so a formally empty shell has one too.", "Energies are from the valence-band top, and states are counted down to −17 eV. A shell may have gaps between its marks, so its centre is a mean and needn't be a level. Weight in a distant band can pull a mark far out, and the centre too.", "The shares of the highest filled and the lowest empty state are means over any states that are degenerate with them. Those within 0.3 eV can differ, since a flatter band nearby can outweigh that state.", "The rest of the states lies in shells that aren't named, such as most elements' outer s, or in no orbital, as between the atoms.", "The remaining notes are on the crystal's structure and ground state.", "The gap in r²SCAN+rVV10 is typically 20 to 30% too narrow, by our tests."], "caution": "The crystal's structure or ground state is in some doubt; see the notes after the results.", "structure": {"cell": {"a": 5.505, "b": 8.375, "c": 9.6}, "sites": [["As", "4a", 0.152, 0.1911, 0.2017], ["As", "4a", 0.25, 0.7939, 0.2291], ["S", "4a", 0.2269, 0.0102, 0.3728], ["S", "4a", 0.2045, 0.6028, 0.3892]], "relaxed_in": "r²SCAN+rVV10", "starting_structure": "a calculated one from the Alexandria database"}, "values": {"filled_shells": {"As 4s": {"electrons_per_atom": 1.8, "centre_eV": -9.84, "lower_mark_eV": -15.3, "upper_mark_eV": -2.6}, "As 4p": {"electrons_per_atom": 2.8, "centre_eV": null, "lower_mark_eV": null, "upper_mark_eV": -0.9}, "S 3p": {"electrons_per_atom": 4.4, "centre_eV": -2.61, "lower_mark_eV": -6.6, "upper_mark_eV": -0.6}}, "shares_within_0.3_eV_of_the_valence_band_top_percent": {"S 3p": 57, "As 4p": 35, "As 4s": 4, "the rest": 3}, "shares_within_0.3_eV_of_the_conduction_band_bottom_percent": {"As 4p": 64, "S 3p": 26, "As 4s": 2, "the rest": 8}, "shares_of_the_highest_filled_state_percent": {"S 3p": 62, "As 4p": 33, "As 4s": 2, "the rest": 3}, "shares_of_the_lowest_empty_state_percent": {"As 4p": 68, "S 3p": 20, "As 4s": 3, "the rest": 9}}, "ground_state": {"method": "r²SCAN+rVV10", "program": "our DFT code", "energy_above_hull_meV_per_atom": 122, "magnetic_order": "none"}, "notes_on_the_results": {"notes": ["Part of As 4p lies far down, among the s bands, which pull its lower mark down to −11.0 eV, and can pull its centre too, which comes out at −3.60 eV, so neither is given as a value.", "The remaining notes are on the crystal's structure and ground state.", "The crystal's relaxation moved far from the starting structure.", "The crystal lies 122 meV per atom above another structure of this formula, a measured one (COD 4102905) in space group P2_1/c, made of separate As₄S₄ molecules."]}, "run_times": {"this_property": ["Our DFT code, r²SCAN+rVV10 single point with density of states (16 atoms, 45 k-points, 420-point k-mesh for the density of states): 48 s on 16 vCPUs (AMD EPYC)."]}}